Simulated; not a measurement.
{"material": "amorphous SiO₂/largely crystalline HfO₂ with an oxide layer of 50% Al and 50% Tc", "family": "dipole layers between amorphous silica and largely crystalline hafnia", "design": {"dopant": "Tc", "codopant": "Al", "share": 50}, "added_cations_1e14_per_cm2": {"Al": 3.63, "Tc": 3.63}, "method": "Learned potentials made this structure. NEP89 quenched the two films, and PET-MAD relaxed them, and then, with every mass set to 25 u, melted the middle of the stack at 5000 K, held it at 3200 K for 4.5 ps, cooled it to 1400 K in 9 ps and then to 100 K, and relaxed it. r²SCAN at 500 eV (PAW, Γ point, dipole correction) then relaxed it for up to 12 steps, towards 0.12 eV/Å. Atoms tagged 0 stayed where the potentials put them, and those tagged 2 moved as one body. The undoped stacks' and crystalline oxides' values were calculated beforehand in the DFT code, with the same PAW files. A threshold shift is the vacuum step of a blank, which is the same stack with a layer of HfO₂, less this stack's. In trials with Tc alone, no chain of bonds joined the silica to the hafnia in 8 of 11 cells. The shift of such a cell is that of two separate faces with the oxide between them, and not of a bonded gate stack.", "check_against_measurements": "This method missed its check: for six elements, differences between mean shifts were 0.32 V off, where 0.25 was allowed and predicting no change gives 0.44. That supports a large change's direction, and not its size. The other quantities are unchecked. Measured with Al alone, in other stacks: +40 mV for each 10¹⁴/cm² (Suarez-Segovia et al., IEEE Electron Device Letters), and +0.12 V for 0.56 nm of its oxide (Zheng et al., IEEE Transactions on Electron Devices, 2022). No measured shift was compared for Tc.", "limits": "There is no silicon channel, gate metal or fixed charge, and the layer was put at the interface by hand. The potentials have no explicit long-range electrostatics. PET-MAD's energies favour large dipoles more than r²SCAN's do, so it probably exaggerates differences between layers. The slab's free faces can set its gap. The melt's height is fixed by an assumed volume for each oxide, which the added thickness mostly repeats.", "note": "This is one small glass. Its step scatters from glass to glass by 0.6 to 1.2 V, depending on the layer, so only the mean of many is a prediction. A state's shares are as the DFT code divides it among the atoms, and another division would give other shares.", "zero_of_the_shifts": "The blank only adds HfO₂ to HfO₂, which should shift nothing, yet its vacuum step lies 0.26 ± 0.05 V from that of the stack with no layer, for an unknown cause. So the zero of these shifts is unsure by about that much, and those from the blank were mostly more negative than the measured ones.", "r2SCAN": {"vacuum_step_hafnia_less_silica_eV": -1.629, "slab_gap_eV": 0.784, "highest_filled_state_shares": {"O": 0.92, "Si": 0.08, "Hf": 0.0, "Al": 0.0, "Tc": 0.0}, "lowest_empty_state_shares": {"O": 0.49, "Si": 0.0, "Hf": 0.03, "Al": 0.0, "Tc": 0.48}, "threshold_shift_V": 0.07, "largest_force_left_eV_per_angstrom": 0.075, "dopants": {"Al": {"effective_coordination_number": 4.05, "oxygen_bond_angstrom": 1.786, "share_of_its_oxygens_on_Si": 0.07, "share_of_its_oxygens_on_Hf": 0.86}, "Tc": {"effective_coordination_number": 4.01, "oxygen_bond_angstrom": 1.739, "share_of_its_oxygens_on_Si": 0.0, "share_of_its_oxygens_on_Hf": 0.71}}, "Si_O_Si_bridges": 46, "oxygens_on_one_Si": 3, "O_O_bonds": 0}, "structure_from_the_learned_potentials": {"cell_angstrom": [10.5, 10.5, 30.0], "elements": "O O Si O O O O Si Si O O Si O O O Si O O Si Si Si O O Si O O O Si O O Si Si O O O O O Si Si O O O Si Si O O Si O O Si O O O O O O O O O Si O Si Si O O O O Si Si O O Si O Hf O Hf O Hf Hf O O Hf Hf O O O O Hf O O O O O O O Hf O Hf O Hf O Hf O O Hf O O Hf O O O Hf O Hf O O O O O Hf O O O Hf O O O O Hf Hf O Hf Hf Hf O O O Hf O O O O O Hf O O O O O O O O Al Al O Al Tc O O Al Tc O O O Tc O Tc O O O O O", "tags": "0111010001010011100100100000110011000100101011101110101000011010111101111122111211212222112221121111121221112222222211111211121212211212222112221111111111111111111111111111", "positions_angstrom": [[2.293, 9.936, 6.978], [7.756, 0.604, 9.922], [4.97, 7.851, 13.055], [2.973, 5.556, 10.437], [10.026, 10.475, 7.183], [9.161, 6.909, 11.79], [7.614, 9.796, 5.874], [3.198, 8.731, 6.383], [0.568, 2.601, 8.451], [4.038, 1.507, 12.394], [9.346, 1.275, 5.086], [4.032, 0.092, 11.565], [1.461, 1.271, 8.458], [9.196, 4.045, 5.217], [5.909, 3.272, 12.42], [7.293, 7.23, 8.568], [6.448, 7.288, 12.57], [6.15, 9.936, 8.03], [1.002, 10.329, 7.877], [7.515, 3.656, 12.393], [3.392, 6.002, 7.259], [3.493, 7.612, 7.536], [8.228, 3.998, 13.804], [0.441, 7.893, 5.583], [5.853, 1.203, 6.068], [0.282, 7.858, 7.224], [1.754, 5.787, 7.326], [6.083, 5.442, 6.525], [8.278, 8.054, 7.778], [5.075, 0.251, 10.306], [0.398, 6.431, 8.035], [9.341, 2.633, 6.006], [7.477, 5.018, 11.492], [3.992, 3.169, 10.381], [2.081, 8.043, 5.311], [0.166, 2.857, 6.909], [4.703, 9.292, 5.901], [3.075, 4.215, 9.536], [6.062, 10.117, 6.413], [10.09, 9.16, 5.002], [3.352, 4.212, 12.656], [6.029, 2.026, 8.529], [2.82, 5.662, 12.043], [9.2, 10.286, 5.778], [0.899, 9.449, 9.226], [1.58, 3.69, 9.139], [0.943, 9.906, 10.774], [9.614, 5.577, 7.439], [10.233, 0.497, 11.061], [4.352, 3.057, 11.987], [9.736, 2.429, 9.379], [6.267, 6.156, 7.968], [3.782, 6.83, 12.593], [4.55, 5.86, 6.058], [2.462, 10.38, 11.157], [10.116, 6.56, 5.071], [7.469, 5.895, 5.752], [5.995, 3.833, 6.529], [8.076, 2.392, 6.986], [6.262, 0.566, 9.245], [4.602, 9.328, 12.431], [9.087, 5.544, 5.862], [9.021, 1.488, 10.513], [3.85, 4.76, 8.229], [0.665, 8.512, 11.557], [1.216, 6.039, 12.178], [7.128, 7.248, 10.141], [0.21, 6.985, 11.266], [6.465, 2.39, 7.011], [8.374, 2.472, 11.645], [0.306, 6.564, 9.655], [7.562, 6.623, 11.58], [6.225, 4.676, 21.299], [7.814, 0.231, 20.829], [4.618, 0.436, 22.989], [8.11, 1.698, 24.568], [2.931, 9.475, 16.255], [2.666, 7.536, 19.352], [4.497, 8.33, 16.529], [6.356, 2.849, 24.997], [3.099, 10.251, 20.991], [1.222, 4.09, 20.516], [9.856, 4.284, 23.465], [9.889, 4.372, 21.259], [4.618, 5.686, 22.983], [9.863, 0.408, 24.942], [1.107, 0.442, 22.984], [4.612, 6.946, 24.565], [8.895, 1.765, 19.489], [9.115, 1.528, 16.888], [9.866, 8.099, 24.995], [8.114, 8.414, 23.182], [4.615, 8.413, 23.176], [8.002, 9.262, 19.366], [6.192, 7.732, 17.545], [4.611, 1.698, 24.568], [5.719, 0.114, 19.251], [0.971, 0.207, 20.592], [4.079, 8.941, 18.778], [6.119, 3.307, 19.727], [0.155, 4.474, 15.779], [1.108, 1.699, 24.566], [1.623, 5.697, 19.269], [1.107, 3.166, 23.175], [1.11, 6.949, 24.562], [4.498, 4.566, 19.349], [1.09, 7.954, 17.845], [7.353, 5.928, 17.526], [6.367, 0.408, 24.939], [4.61, 3.16, 23.173], [2.86, 5.656, 24.927], [9.863, 9.536, 23.468], [8.106, 5.692, 22.984], [2.859, 4.279, 23.462], [8.108, 3.165, 23.177], [1.102, 5.689, 22.982], [8.817, 8.518, 17.067], [1.301, 8.598, 20.302], [4.37, 7.06, 20.435], [9.855, 8.291, 19.194], [6.625, 2.173, 17.914], [2.86, 8.096, 24.993], [1.306, 2.146, 20.336], [6.045, 8.332, 19.552], [9.436, 7.197, 20.788], [6.361, 5.656, 24.941], [9.735, 10.079, 21.283], [6.36, 8.098, 24.998], [0.824, 6.002, 17.304], [6.366, 9.532, 23.47], [8.118, 0.441, 22.986], [1.332, 10.329, 16.926], [8.317, 5.639, 20.861], [6.359, 4.283, 23.467], [6.397, 9.385, 21.353], [9.858, 2.85, 24.995], [2.86, 0.407, 24.935], [8.112, 6.946, 24.569], [2.859, 2.848, 24.993], [2.466, 4.385, 17.074], [8.275, 3.975, 16.801], [1.113, 8.416, 23.171], [9.857, 5.658, 24.937], [2.864, 9.532, 23.468], [0.13, 3.435, 18.182], [7.07, 6.614, 19.576], [5.634, 10.268, 16.496], [0.265, 10.312, 18.714], [8.317, 6.263, 15.738], [0.312, 7.008, 15.438], [6.766, 1.844, 15.074], [4.328, 2.043, 20.148], [1.225, 3.283, 16.553], [4.511, 5.41, 21.072], [3.453, 6.745, 17.453], [4.045, 5.047, 17.671], [5.843, 1.49, 16.418], [6.802, 1.936, 20.907], [0.055, 9.658, 15.476], [8.933, 4.667, 15.237], [9.518, 8.21, 15.518], [7.863, 4.225, 19.177], [5.693, 4.982, 17.07], [4.952, 7.903, 14.669], [4.042, 0.42, 19.644], [8.522, 8.439, 14.2], [8.963, 2.729, 18.039], [9.577, 6.306, 18.222], [1.351, 1.63, 16.242], [2.949, 4.518, 21.394], [2.89, 0.702, 18.395], [4.329, 2.19, 16.249]]}, "structure_after_r2SCAN": {"cell_angstrom": [10.5, 10.5, 30.0], "elements": "O O Si O O O O Si Si O O Si O O O Si O O Si Si Si O O Si O O O Si O O Si Si O O O O O Si Si O O O Si Si O O Si O O Si O O O O O O O O O Si O Si Si O O O O Si Si O O Si O Hf O Hf O Hf Hf O O Hf Hf O O O O Hf O O O O O O O Hf O Hf O Hf O Hf O O Hf O O Hf O O O Hf O Hf O O O O O Hf O O O Hf O O O O Hf Hf O Hf Hf Hf O O O Hf O O O O O Hf O O O O O O O O Al Al O Al Tc O O Al Tc O O O Tc O Tc O O O O O", "tags": "0111010001010011100100100000110011000100101011101110101000011010111101111122111211212222112221121111121221112222222211111211121212211212222112221111111111111111111111111111", "positions_angstrom": [[2.293, 9.936, 6.978], [7.721, 0.559, 9.901], [4.884, 7.792, 12.897], [2.921, 5.539, 10.4], [10.026, 10.475, 7.183], [9.072, 6.777, 11.773], [7.614, 9.796, 5.874], [3.198, 8.731, 6.383], [0.568, 2.601, 8.451], [3.964, 1.459, 12.362], [9.346, 1.275, 5.086], [3.959, 0.062, 11.494], [1.461, 1.271, 8.458], [9.196, 4.045, 5.217], [5.796, 3.268, 12.264], [7.293, 7.272, 8.492], [6.329, 7.158, 12.438], [6.15, 9.936, 8.03], [1.002, 10.329, 7.877], [7.376, 3.682, 12.143], [3.392, 6.002, 7.259], [3.493, 7.612, 7.536], [8.038, 4.15, 13.527], [0.441, 7.893, 5.583], [5.853, 1.203, 6.068], [0.282, 7.858, 7.224], [1.754, 5.787, 7.326], [6.083, 5.442, 6.525], [8.278, 8.051, 7.664], [5.001, 0.277, 10.25], [0.398, 6.431, 8.035], [9.341, 2.633, 6.006], [7.321, 4.991, 11.161], [3.876, 3.105, 10.322], [2.081, 8.043, 5.311], [0.166, 2.857, 6.909], [4.703, 9.292, 5.901], [3.026, 4.207, 9.494], [6.062, 10.117, 6.413], [10.09, 9.16, 5.002], [3.237, 4.153, 12.598], [6.029, 2.026, 8.529], [2.719, 5.609, 11.994], [9.2, 10.286, 5.778], [0.868, 9.438, 9.217], [1.525, 3.722, 9.121], [0.861, 9.865, 10.768], [9.614, 5.577, 7.439], [10.164, 0.467, 11.059], [4.235, 3.007, 11.916], [9.729, 2.393, 9.36], [6.267, 6.156, 7.968], [3.662, 6.786, 12.539], [4.55, 5.86, 6.058], [2.381, 10.328, 11.157], [10.116, 6.56, 5.071], [7.469, 5.895, 5.752], [5.995, 3.833, 6.529], [8.076, 2.392, 6.986], [6.229, 0.564, 9.23], [4.56, 9.263, 12.272], [9.087, 5.544, 5.862], [8.979, 1.457, 10.462], [3.85, 4.76, 8.229], [0.531, 8.474, 11.548], [1.124, 5.98, 12.149], [7.159, 7.388, 10.066], [0.119, 6.934, 11.249], [6.465, 2.39, 7.011], [8.29, 2.475, 11.537], [0.263, 6.551, 9.649], [7.477, 6.578, 11.433], [5.828, 4.764, 20.878], [7.415, 0.36, 20.427], [4.205, 0.482, 22.575], [7.697, 1.744, 24.154], [2.567, 9.606, 15.808], [2.298, 7.707, 19.011], [4.14, 8.504, 16.202], [5.943, 2.895, 24.582], [2.72, 10.436, 20.509], [0.829, 4.236, 20.087], [9.443, 4.329, 23.051], [9.489, 4.45, 20.845], [4.204, 5.732, 22.569], [9.45, 0.453, 24.528], [0.694, 0.487, 22.57], [4.199, 6.991, 24.151], [8.545, 1.897, 19.041], [8.847, 1.824, 16.45], [9.453, 8.145, 24.58], [7.7, 8.46, 22.767], [4.202, 8.458, 22.762], [7.632, 9.382, 18.99], [5.852, 7.928, 17.2], [4.198, 1.744, 24.154], [5.381, 0.252, 18.856], [0.587, 0.358, 20.237], [3.708, 9.096, 18.409], [5.75, 3.456, 19.275], [-0.132, 4.706, 15.45], [0.695, 1.744, 24.152], [1.251, 5.886, 18.892], [0.694, 3.211, 22.761], [0.696, 6.995, 24.147], [4.113, 4.694, 18.941], [0.774, 8.169, 17.485], [7.021, 6.152, 17.133], [5.954, 0.454, 24.525], [4.197, 3.206, 22.759], [2.446, 5.702, 24.513], [9.45, 9.581, 23.054], [7.693, 5.737, 22.57], [2.446, 4.325, 23.048], [7.694, 3.21, 22.763], [0.689, 5.735, 22.567], [8.443, 8.744, 16.672], [0.918, 8.741, 19.966], [4.0, 7.162, 20.053], [9.498, 8.452, 18.835], [6.262, 2.353, 17.429], [2.447, 8.142, 24.579], [0.942, 2.286, 19.942], [5.675, 8.442, 19.189], [9.071, 7.299, 20.392], [5.948, 5.702, 24.527], [9.334, 10.187, 20.85], [5.947, 8.143, 24.584], [0.546, 6.228, 16.904], [5.953, 9.577, 23.056], [7.705, 0.486, 22.572], [1.012, 10.499, 16.536], [7.952, 5.749, 20.482], [5.946, 4.329, 23.053], [6.01, 9.493, 20.954], [9.445, 2.896, 24.58], [2.447, 0.452, 24.521], [7.699, 6.992, 24.155], [2.446, 2.893, 24.579], [2.155, 4.555, 16.699], [7.975, 4.229, 16.435], [0.699, 8.461, 22.757], [9.444, 5.703, 24.523], [2.45, 9.577, 23.054], [-0.187, 3.626, 17.849], [6.703, 6.725, 19.195], [5.22, 10.47, 16.104], [-0.036, 10.487, 18.332], [7.996, 6.504, 15.345], [-0.035, 7.247, 15.051], [6.685, 1.803, 14.662], [3.988, 2.214, 19.75], [0.913, 3.475, 16.177], [4.11, 5.494, 20.667], [3.068, 6.906, 17.081], [3.711, 5.226, 17.282], [5.582, 1.65, 15.904], [6.424, 2.076, 20.453], [-0.302, 9.88, 15.103], [8.675, 4.917, 14.902], [9.153, 8.434, 15.13], [7.534, 4.345, 18.785], [5.371, 5.175, 16.722], [4.843, 7.923, 14.499], [3.701, 0.613, 19.196], [8.173, 8.708, 13.81], [8.644, 2.955, 17.664], [9.259, 6.514, 17.804], [1.008, 1.824, 15.889], [2.554, 4.6, 20.977], [2.713, 0.926, 17.826], [4.178, 2.478, 15.518]]}, "run_times": ["melt and quench of 2 cells with the learned potential PET-MAD, 64 runs (172 atoms): 3,551 to 6,414 s each on 4 vCPUs (AMD EPYC, Intel Xeon).", "r²SCAN relaxation, 128 runs (172 atoms): 168 to 1,793 s each on 16 vCPUs (AMD EPYC, Intel Xeon).", "HSE06 single point, 2 runs (172 atoms): 1,101 to 1,253 s each on 16 vCPUs (AMD EPYC, Intel Xeon)."]}